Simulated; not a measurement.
{"series": "insertion in a surface bond, as the site's atoms change (reaction: SiH₂(g) + H* → SiH₃*; crystal: Si; face: (001)-2×1; cover of the other sites: H)", "what_changes": "the site's atoms", "about": "These values are gathered from the members' own records, and the series may have further members that aren't given here. A pair of members is compared in the methods that have both. The methods disagree on it if two put it in opposite orders, each by more than any stated margin, and it's otherwise too close to tell if one is within that margin. Signs are counted likewise. A percentage is null where the mean size is within the margin. Agreement between methods doesn't show that they're right.", "quantities": [{"quantity": "the largest rise on the whole way from the reactants to the products, any desorption included, in eV", "methods_and_checks": ["Plane-wave PAW DFT on slabs in the DFT code, with no zero-point terms. A learned potential proposed the structures, r²SCAN+rVV10 converged them, and any other method is a single point on those. This sort of step hasn't been checked against measurements. Where 17 of our saddles' energies from the gas were set against experiments, mostly for small molecules on silicon and metals, r²SCAN+rVV10 was off by 0.38 eV on average (70% of their mean size), and too low in 16. On the same structures the error was 0.30 eV (55%) in rev-vdW-DF2, 0.28 eV (51%) in RPBE. RPBE has no dispersion term, so can put a state that dispersion binds, as it does a large adsorbed molecule, far too high. The methods' agreement is therefore also counted without it. A value “on a cluster” is a hybrid's on the slab, corrected to the named method on a cluster that is cut from it, and so isn't independent of that hybrid's."], "members": [{"member": "at a surface Ge atom next to Ge", "note": "No saddle was found. Its own record lists a doubt.", "r²SCAN+rVV10": 0.0}, {"member": "at a surface Ge atom next to Si", "note": "No saddle was found. Its own record lists a doubt.", "r²SCAN+rVV10": 0.0}, {"member": "at a surface Si atom", "note": "No saddle was found. Its own record lists a doubt.", "r²SCAN+rVV10": 0.0}]}, {"quantity": "the reaction energy, in eV", "methods_and_checks": ["Plane-wave PAW DFT on slabs in the DFT code, with no zero-point terms. A learned potential proposed the structures, r²SCAN+rVV10 converged them, and any other method is a single point on those. This sort of step hasn't been checked against measurements. Where 17 of our saddles' energies from the gas were set against experiments, mostly for small molecules on silicon and metals, r²SCAN+rVV10 was off by 0.38 eV on average (70% of their mean size), and too low in 16. On the same structures the error was 0.30 eV (55%) in rev-vdW-DF2, 0.28 eV (51%) in RPBE. RPBE has no dispersion term, so can put a state that dispersion binds, as it does a large adsorbed molecule, far too high. The methods' agreement is therefore also counted without it. A value “on a cluster” is a hybrid's on the slab, corrected to the named method on a cluster that is cut from it, and so isn't independent of that hybrid's."], "members": [{"member": "at a surface Ge atom next to Ge", "note": "Its own record lists a doubt.", "r²SCAN+rVV10": -3.1, "CCSD(T) on a cluster": -2.88, "HSE06-D3(BJ)": -3.15, "rev-vdW-DF2": -2.88, "RPBE": -2.59, "ωB97M-V": -2.82}, {"member": "at a surface Ge atom next to Si", "note": "Its own record lists a doubt.", "r²SCAN+rVV10": -3.1, "CCSD(T) on a cluster": -2.88, "HSE06-D3(BJ)": -3.15, "rev-vdW-DF2": -2.87, "RPBE": -2.59, "ωB97M-V": -2.83}, {"member": "at a surface Si atom", "note": "Its own record lists a doubt.", "r²SCAN+rVV10": -2.98, "CCSD(T) on a cluster": -2.74, "HSE06-D3(BJ)": -3.04, "rev-vdW-DF2": -2.75, "RPBE": -2.47, "ωB97M-V": -2.68}], "agreement": {"margin": 0.03, "all methods but CCSD(T) on a cluster and RPBE": {"on_each_member's_sign": {"agree": 3, "disagree": 0}, "on_each_pair's_order": {"agree": 2, "disagree": 0, "too_close_to_tell": 1}}, "all methods": {"on_each_member's_sign": {"agree": 3, "disagree": 0}, "on_each_pair's_order": {"agree": 2, "disagree": 0, "too_close_to_tell": 1}}, "HSE06-D3(BJ) against r²SCAN+rVV10": {"on_each_member's_sign": {"agree": 3, "disagree": 0}, "on_each_pair's_order": {"agree": 2, "disagree": 0, "too_close_to_tell": 1}, "mean_difference": -0.0533, "mean_absolute_difference_as_percent_of_the_mean_size": 1.7, "mean_absolute_difference_in_changes_between_members_as_percent_of_their_mean_size": 8.3}, "rev-vdW-DF2 against r²SCAN+rVV10": {"on_each_member's_sign": {"agree": 3, "disagree": 0}, "on_each_pair's_order": {"agree": 2, "disagree": 0, "too_close_to_tell": 1}, "mean_difference": 0.227, "mean_absolute_difference_as_percent_of_the_mean_size": 7.4, "mean_absolute_difference_in_changes_between_members_as_percent_of_their_mean_size": 8.3}, "ωB97M-V against r²SCAN+rVV10": {"on_each_member's_sign": {"agree": 3, "disagree": 0}, "on_each_pair's_order": {"agree": 2, "disagree": 0, "too_close_to_tell": 1}, "mean_difference": 0.283, "mean_absolute_difference_as_percent_of_the_mean_size": 9.3, "mean_absolute_difference_in_changes_between_members_as_percent_of_their_mean_size": 25.0}, "CCSD(T) on a cluster against r²SCAN+rVV10": {"on_each_member's_sign": {"agree": 3, "disagree": 0}, "on_each_pair's_order": {"agree": 2, "disagree": 0, "too_close_to_tell": 1}, "mean_difference": 0.227, "mean_absolute_difference_as_percent_of_the_mean_size": 7.4, "mean_absolute_difference_in_changes_between_members_as_percent_of_their_mean_size": 16.7}, "RPBE against r²SCAN+rVV10": {"on_each_member's_sign": {"agree": 3, "disagree": 0}, "on_each_pair's_order": {"agree": 2, "disagree": 0, "too_close_to_tell": 1}, "mean_difference": 0.51, "mean_absolute_difference_as_percent_of_the_mean_size": 16.7, "mean_absolute_difference_in_changes_between_members_as_percent_of_their_mean_size": 0.0}}}]}